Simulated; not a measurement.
{"formula": "NiB4O7", "space_group": "Cmcm", "property": "refractive index and optical absorption", "method": {"name": "r²SCAN+U by independent particles, moved to HSE06's gap, without excitons, local fields, phonons or spin–orbit coupling", "program": "dft", "known_error": "We have no test on magnets, and in our tests on 54 other crystals with direct gaps over 1.2 eV, it missed the refractive index measured below the gap by 3% on average."}, "notes": ["In a magnet one shift for all transitions is crude, and those within an ion's own shell, which colour many such crystals, are missing.", "The onsets share the error of HSE06's gap. In our tests on 44 magnetic insulators of 3d metals, HSE06 missed the measured gap, mostly an edge of absorption, by 0.7 eV on average, and was usually too wide.", "The remaining notes are on the crystal's structure and ground state.", "In our tests on oxides of divalent Mn or Ni, the gap in r²SCAN with a U was mostly too narrow, by up to 1.8 eV.", "r²SCAN+U can choose the wrong magnetic order, or give one to a crystal that really has none."], "caution": "Some of these results are doubtful; see the notes after them.", "values": {"refractive_index_at_long_wavelengths": 1.74, "electronic_permittivity": 3.04, "refractive_index_at_589_nm": 1.76, "refractive_index_at_589_nm_by_polarisation": {"along a": 1.75, "along b": 1.75, "along c": 1.77}, "birefringence_at_long_wavelengths": 0.024, "birefringence_at_589_nm": 0.025, "abbe_number": 85, "onset_of_direct_absorption_at_1_per_μm_eV": 5.3, "onset_above_band_gap_eV": 0.35, "onset_of_direct_absorption_at_10_per_μm_eV": 8.19, "direct_absorption_at_589_nm_per_μm": 0, "efficiency_of_an_ideal_solar_cell_0.5_μm_thick_by_direct_absorption_percent": 0.0}, "structure": {"cell": {"a": 10.855, "b": 6.361, "c": 5.181}, "sites": [["Ni", "4c", 0, 0.243, 0.25], ["B", "8e", 0.2017, 0, 0], ["B", "8g", 0.1159, 0.6846, 0.25], ["O", "4c", 0, 0.5675, 0.25], ["O", "8g", 0.2221, 0.5227, 0.25], ["O", "16h", 0.1266, 0.1859, 0.5229]], "relaxed_in": "r²SCAN+U (U = 2.4 eV on Ni)", "starting_structure": "a calculated one from the Materials Project"}, "ground_state": {"method": "r²SCAN+U", "program": "dft", "energy_above_hull_meV_per_atom": 5, "magnetic_order": "antiferromagnetic"}, "notes_on_the_results": {"notes": ["Every transition is moved up by 1.34 eV, which makes the least direct gap 4.97 eV, as in HSE06. The band gap in HSE06 is 4.95 eV, and without phonons nothing is absorbed between the two.", "The transition across r²SCAN+U's least direct gap is forbidden or nearly so: its Kane energy 2|p|²/m is under 0.01 eV. No transition at that point up to 3.0 eV higher has a mean Kane energy of 1 eV.", "Direct absorption that is under 1 per μm, but can still matter in a thick piece, begins at the least direct gap of 4.97 eV.", "Some polarisation reaches 1 per μm at 5.23 eV, and at 5.39 eV all of them do, a spread of 0.17 eV. By axis, it is first reached at 5.34 eV along a, 5.27 eV along b and 5.37 eV along c.", "Up to 12 eV, the mean ε₂, smoothed, has peaks of 0.50 at 6.5 eV and 1.1 at 9.6 eV.", "The order of its spins splits polarisations that the given structure makes alike, so the spread of the onsets is unsure, and the birefringence may owe something to that order.", "The remaining notes are on the crystal's structure and ground state.", "The crystal lies 5 meV per atom above another structure of this formula, one from OQMD in space group P6_522."]}, "run_times": {"this_property": ["HSE06 single point with band energies (48 atoms, 18 k-points, bands at 2 k-points, spin-polarised): 14 min on 16 vCPUs (Intel Xeon).", "r²SCAN+U single point with independent-particle optics, 2 runs (48 atoms, 144 k-points, spin-polarised): 2.1 min (1 k-point for the optics, 87 empty bands) and 2.7 h (119 empty bands) on 16 vCPUs.", "Together these used 47 vCPU-hours."]}}